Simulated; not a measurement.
{"formula": "Mg4Te3Se", "space_group": "R3m", "property": "phonon spectrum", "method": {"name": "harmonic phonons by finite displacements in r²SCAN+rVV10", "program": "The DFT code for the forces and phonopy 4.13 for the dynamical matrices, with our own scripts for the force constants, their interpolation and the sums", "known_error": "In our tests of r²SCAN on insulators without moments, the highest optical frequency at Γ, without any longitudinal shift, was typically 1.3% from the measured one (91 crystals) and the entropy at 298 K 1.2% (62), with nine in ten within about 6 and 4%, but one soft polar mode was 30% too low. Those tests had phonopy's usual interpolation, and not this one, which hasn't been tested against measurement. It's least sure for the softest sound waves, which it can make too stiff or too soft, and so for the displacements, above all in layers, chains or molecules."}, "notes": ["The force constants are from frozen waves at 4 distinct wavevectors, on a superlattice that is at least 8 Å across.", "The LO–TO splitting is from Born charges and ε∞ found by perturbation theory with r²SCAN.", "The optical frequencies at Γ are without the shift of the longitudinal modes.", "On a superlattice under 10 Å across the displacements may be off by 5% or more, since it has few of the long waves on which they rest.", "The sums over the modes are given whether or not the crystal survives to each temperature, and leave out anharmonicity and thermal expansion.", "An instability between the calculated wavevectors could be missed, as could a weak one to a uniform strain.", "The Debye temperature is that of a Debye spectrum with the same mean frequency, and can lie far from the usual one, which rests on the sound waves.", "Wavevectors q are in the reciprocal axes of the conventional cell.", "The values leave out spin–orbit coupling.", "The remaining notes are on the crystal's structure and ground state.", "The gap in r²SCAN+rVV10 is typically 20 to 30% too narrow, by our tests.", "With spin–orbit coupling a gap in r²SCAN+rVV10 is usually too narrow, so it needn't be nearer the real one than the gap without."], "caution": "The crystal's structure or ground state is in some doubt; see the notes after the results.", "values": {"has_imaginary_modes": false, "highest_frequency_cm-1": 320, "optical_frequencies_at_gamma_cm-1": [32, 32, 32, 32, 48, 48, 86, 95, 134, 227, 227, 249, 249, 249, 250, 250, 252, 252, 282, 290, 311], "highest_longitudinal_frequency_at_gamma_cm-1": 320, "frequencies_at_zone_boundary_cm-1": {"q = (0, 0, 3/2)": [19, 19, 20, 20, 36, 36, 47, 48, 48, 51, 114, 129, 227, 227, 249, 249, 250, 250, 251, 251, 280, 288, 297, 320], "q = (0, 1/2, 1)": [41, 42, 50, 51, 58, 75, 79, 81, 117, 118, 134, 146, 214, 230, 244, 245, 246, 247, 250, 252, 277, 283, 286, 298], "q = (1/2, 0, 1/2)": [43, 47, 53, 54, 59, 67, 77, 79, 118, 122, 133, 145, 214, 230, 244, 245, 247, 248, 250, 251, 279, 282, 288, 296]}, "dispersion_cm-1": {"(ζ, 0, 0)": {"ζ = 0": [0, 0, 0, 32, 32, 32, 32, 48, 48, 86, 95, 134, 227, 232, 249, 249, 249, 250, 250, 252, 282, 290, 301, 311], "ζ = 3/8*": [41, 44, 50, 52, 55, 61, 76, 86, 109, 118, 129, 137, 216, 232, 245, 246, 248, 248, 250, 252, 278, 282, 287, 298], "ζ = 3/4*": [30, 32, 42, 43, 45, 66, 71, 79, 92, 99, 114, 129, 220, 236, 244, 247, 249, 249, 251, 254, 277, 285, 292, 302], "ζ = 9/8*": [23, 25, 26, 41, 42, 49, 51, 54, 64, 73, 110, 129, 225, 234, 245, 248, 250, 251, 251, 252, 280, 288, 297, 311], "ζ = 3/2": [41, 42, 50, 51, 58, 75, 79, 81, 117, 118, 134, 146, 214, 230, 244, 245, 246, 247, 250, 252, 277, 283, 286, 298]}, "(ζ, ζ, 0)": {"ζ = 0": [0, 0, 0, 32, 32, 32, 32, 48, 48, 86, 95, 134, 227, 232, 249, 249, 249, 250, 250, 252, 282, 290, 301, 311], "ζ = 1/6*": [34, 47, 48, 57, 59, 60, 78, 80, 91, 109, 113, 130, 220, 238, 242, 246, 247, 251, 252, 257, 273, 285, 289, 297], "ζ = 1/4*": [44, 50, 54, 71, 72, 77, 78, 102, 108, 118, 127, 136, 220, 236, 239, 243, 245, 255, 256, 260, 270, 276, 280, 288], "ζ = 1/3*": [49, 52, 59, 66, 80, 83, 85, 110, 115, 123, 128, 137, 224, 234, 235, 243, 243, 261, 264, 265, 266, 269, 270, 284], "ζ = 1/2": [41, 42, 50, 51, 58, 75, 79, 81, 117, 118, 134, 146, 214, 230, 244, 245, 246, 247, 250, 252, 277, 283, 286, 298]}, "(0, 0, ζ)": {"ζ = 0": [0, 0, 0, 32, 32, 32, 32, 48, 48, 86, 95, 134, 227, 227, 249, 249, 250, 250, 252, 252, 279, 290, 297, 320], "ζ = 3/8*": [5, 5, 12, 30, 30, 34, 34, 48, 48, 80, 100, 134, 227, 227, 249, 249, 250, 250, 252, 252, 280, 290, 297, 320], "ζ = 3/4*": [10, 10, 25, 27, 27, 35, 35, 48, 48, 71, 107, 132, 227, 227, 249, 249, 250, 250, 251, 251, 280, 289, 297, 320], "ζ = 9/8*": [15, 15, 23, 23, 36, 36, 37, 48, 48, 60, 112, 130, 227, 227, 249, 249, 250, 250, 251, 251, 280, 288, 297, 320], "ζ = 3/2": [19, 19, 20, 20, 36, 36, 47, 48, 48, 51, 114, 129, 227, 227, 249, 249, 250, 250, 251, 251, 280, 288, 297, 320]}}, "density_of_states": {"bin_width_cm-1": 20, "percent_of_modes": [0, 4, 15, 11, 5, 7, 6, 1, 0, 0, 3, 6, 24, 6, 10, 1]}, "mean_frequency_cm-1": 167, "mean_frequency_by_element_cm-1": {"Mg": 233, "Te": 94, "Se": 124}, "debye_temperature_of_the_mean_frequency_K": 321, "widest_gap_cm-1": 68, "branch_groups": [{"branches": 12, "range_cm-1": [0, 146], "kinetic_energy_percent": {"Te": 66, "Se": 21, "Mg": 13}}, {"branches": 12, "range_cm-1": [214, 320], "kinetic_energy_percent": {"Mg": 87}}], "zero_point_energy_meV_per_atom": 31.1, "vibrational_free_energy_meV_per_atom": {"50 K": 30, "100 K": 25, "200 K": 2, "298 K": -31, "600 K": -174, "1000 K": -424}, "vibrational_entropy_J_per_K_mol_atoms": {"50 K": 6.2, "100 K": 14.6, "200 K": 27.6, "298 K": 36.6, "600 K": 53.4, "1000 K": 66.0}, "isochoric_heat_capacity_J_per_K_mol_atoms": {"50 K": 8.8, "100 K": 15.6, "200 K": 21.5, "298 K": 23.3, "600 K": 24.5, "1000 K": 24.8}, "isochoric_specific_heat_at_298_K_J_per_g_K": 0.333, "mean_on_site_force_constant_N_per_m": {"Mg": 85, "Te": 99, "Se": 90}, "rms_displacement_along_one_axis_at_298_K_Å": {"Mg": 0.141, "Te": 0.134, "Se": 0.122}, "rms_displacement_along_one_axis_at_0_K_Å": {"Mg": 0.063, "Te": 0.045, "Se": 0.048}, "rms_displacement_by_axis_at_298_K_Å": {"Mg": {"c": 0.142, "perpendicular to c": 0.141}, "Te": {"c": 0.133, "perpendicular to c": 0.134}, "Se": {"c": 0.126, "perpendicular to c": 0.121}}}, "structure": {"cell": {"a": 4.46, "c": 43.801}, "sites": [["Mg", "3a", 0, 0, 0], ["Mg", "3a", 0, 0, 0.247], ["Mg", "3a", 0, 0, 0.4941], ["Mg", "3a", 0, 0, 0.741], ["Te", "3a", 0, 0, 0.1835], ["Te", "3a", 0, 0, 0.4305], ["Te", "3a", 0, 0, 0.9364], ["Se", "3a", 0, 0, 0.6824]], "relaxed_in": "r²SCAN+rVV10", "starting_structure": "a calculated one from the Alexandria database"}, "ground_state": {"method": "r²SCAN+rVV10", "program": "dft", "energy_above_hull_meV_per_atom": 26, "magnetic_order": "none"}, "notes_on_the_results": {"notes": ["For the interpolation, each force constant, apart from the dipoles' part, which is summed by Ewald's method, is shared among its pair's periodic images, with weights that fall as the seventh power of their distance, and the shares are then adjusted to meet Born and Huang's conditions of rotational invariance and zero stress. That leaves the modes at the superlattice's own wavevectors as they were calculated.", "The zone's boundary is listed only where a wave doubles the cell. The softest mode there has 58% of its kinetic energy on Te, 23% on Se and 18% on Mg, and moves the atoms mostly perpendicular to c.", "The dispersion's lines are in the reciprocal axes of the conventional cell, and run from Γ up to the wave that doubles the primitive cell. A point with * is interpolated, which is least sure for the lowest branches, and can make a real mode imaginary, or an imaginary one real. At ζ = 0 the longitudinal modes have their shift for that direction. On a superlattice under 10 Å across, a low mode with * can be off by half or more, as one was in our test of HfVGe.", "The remaining notes are on the crystal's structure and ground state.", "Another structure of this formula, one from the Materials Project in space group P-4m2, lies 7 meV per atom below the crystal."]}, "run_times": {"this_property": ["r²SCAN+rVV10 single point (8 atoms, 128 k-points): 20 s on 4 vCPUs (AMD EPYC).", "r²SCAN+rVV10 single point, 56 runs: from 11 s (8 atoms, 128 k-points) to 29 s (16 atoms, 64 k-points) on 16 vCPUs (AMD EPYC), summing to 20 min.", "r²SCAN DFPT permittivity and Born charges with their ground state (8 atoms, 100 k-points, further k-points of its own for the field's response): 26 s on 16 vCPUs (AMD EPYC).", "phonopy, phonon spectrum and thermal properties from given force constants (8 atoms): 2 s on 4 vCPUs (Intel Xeon).", "phonopy, phonon spectrum and thermal properties from given force constants (8 atoms): 9 s on 1 vCPU (Intel Xeon).", "phonopy, phonon density of states from given force constants (8 atoms): 3 s on 1 vCPU (Intel Xeon).", "phonopy, phonon dispersion from given force constants (8 atoms): 1 s on 1 vCPU (Intel Xeon).", "Together these used 5.4 vCPU-hours."]}}